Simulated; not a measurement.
{"title": "On ScF₃(100) at its fivefold site, one Sc atom takes 1 SCH₃ in exchange for the surface's halide", "sort": "ligand exchange", "process": "A model of a step in thermal atomic layer etching. Materials and reagents are varied systematically, so this pair needn't be a known or workable etch.", "surface": "ScF₃(100) at its fivefold site. The reacting atom is one of the top Sc atoms, chosen for its low coordination. It starts with 5 F as neighbours, of which no F is terminal.", "notation": "Each energy is that of its equation's right side less the left, so it's negative where energy is released. What isn't in square brackets is a gas.", "series": [{"series": "On fluorides and fluorinated surfaces, a metal atom takes 1 SCH₃ in exchange for the surface's halide", "what_changes": "the surface", "here": "ScF₃(100) at its fivefold site"}, {"series": "On ScF₃(100) at its fivefold site, one Sc atom takes 1 of an anionic ligand in exchange for the surface's halide", "what_changes": "the ligand", "here": "SCH₃"}, {"series": "On ScF₃(100) at its fivefold site, one Sc atom takes one SCH₃ after another", "what_changes": "their number", "here": 1}], "method": {"slab": "The slab was cut from the crystal, at r²SCAN+rVV10's lattice, as a stoichiometric and nonpolar one whose ending the learned potential PET-MAD chose. Both its sides were relaxed in r²SCAN+rVV10 before its lowest atoms were held. For this record DFT relaxed all but the 35 held atoms of the slab's 120 (Sc₃₀F₉₀), in a periodic cell of 12.72 by 12.72 Å at 90° (1.62 nm²) that is 32.5 Å high.", "dft": "Plane-wave PAW DFT in our DFT code, with a cutoff of 570 eV (around which the plane waves fade out), the Γ point alone, Gaussian smearing of 0.02 eV and a dipole correction. Each gas is one molecule in a box, at the same cutoff. Structures were converged on r²SCAN+rVV10's own forces, to 0.03 eV/Å unless a doubt says otherwise, by our optimiser, in which a learned potential only chooses the next point. Each energy is then a single point with a search for lower electronic states, magnetic ones included. The values in HSE06-D3(BJ), rev-vdW-DF2, RPBE and ωB97M-V are such single points on r²SCAN+rVV10's structures, and not those methods' own minima or saddles. RPBE has no dispersion term, so can put a state that dispersion binds, as it does a large adsorbed molecule, far too high.", "search": "Each changed surface was searched with the potential PET-MAD-S 1.6, learned from r²SCAN without spin, with D3(BJ) added, in 144 to 528 relaxations from random starts, short hot dynamics, ligands placed anew and hops of anions. Only forms in which every ligand is whole and bonded to the reacting atom, and no other metal atom has moved by over 1.6 Å, were counted. Those counts include a deeper search, from new starts and with more moves of anions, for the surface without its Sc atom and 3 F. The vacancy was also searched without the limit on moves. More starts were then made from these states' forms and their relatives' (with other ligands, or more or fewer, on this slab or a like one), and most were first relaxed and ranked with a second learned potential. Such a start led DFT to the given form of [the surface without its Sc atom and 3 F] and [the surface without its Sc atom and 3 F, with its other metal atoms free to change sites]. This record's counts and times leave out that ranking, and the starts that weren't kept. Molecules' shapes and spins were searched with the learned potential OrbMol-v2. DFT relaxed the lowest one or few of each, and its own lowest is given. A lower form may exist.", "crystal": "The bulk crystal is ScF₃ in the space group Pm-3m, relaxed in r²SCAN+rVV10, with a 5×5×5 mesh of k-points."}, "known_errors": ["This sort missed our check against the temperatures at which chlorosilanes and TiCl₄ begin to etch fluoride powders, which tests only an order. Over 17 cases, the energy of an atom's whole removal from one flat face in r²SCAN+rVV10 put 28 of 38 like pairs (74%) in the measured order, where the mark was 75% and chance gives 50%. Those cases rest on seven slabs, and no other ligand or sort of surface was tested.", "A search with twice the effort and another seed led DFT to a form of one of the changed surfaces over 0.1 eV lower in 11 of 46 repeated cases (by up to 1.33 eV). Those repeats were made without any deeper search. On halides, slabs with 1.5 to 2.1 times the atoms changed 12 cases' energies by 0.076 eV on average (2.1% of their mean size), and by at most 0.22. VASP, on the same structures and where it found the same total moments, changed 26 cases' energies by 0.035 eV on average (1.3% of their mean size), and by at most 0.18. A finer k-mesh changed 24 cases' energies by 0.007 eV on average (0.2% of their mean size), and by at most 0.08.", "With two or more ligands on the atom, one search alone can miss a far lower form. ", "Molecules and crystals passed our check of the changes between like cases, against measured or tabulated enthalpies, which include the vibrations that these energies lack. r²SCAN+rVV10's mean errors, with their shares of the enthalpies' mean size, were 0.17 eV (5%) for 19 sublimations of halides, 0.10 eV (9%) for 13 gaseous dimers and adducts, 0.31 eV (33%) for 9 gas reactions that each exchange two to four F for Cl (half of it from InF₃ alone) and 0.33 eV (35%) for 4 reactions that form gaseous acetylacetonates. In the first two groups its values mostly lie above the enthalpies. On r²SCAN+rVV10's structures the four shares were 4, 8, 50 and 52% in HSE06-D3(BJ); 11, 10, 39 and 46% in rev-vdW-DF2; 43, 42, 41 and 53% in RPBE; 4, 5, 35 and 24% in ωB97M-V.", "Energies are electronic ones, extrapolated to no smearing, with no zero-point, thermal or entropy terms and no spin–orbit coupling. They hold for this slab and coverage, and the slab's size wasn't varied for this case.", "These are differences between minima. No barrier was calculated, nor any decomposition of the ligands, and each gas is the one written molecule, though some would condense or form larger ones."], "doubts": ["Some of these results are doubtful; see the notes after them."], "values": [{"quantity": "energy to take up the last ligand from its acid", "definition": "[the starting surface] + CH₃SH → [the surface with 1 SCH₃ on its Sc atom and 1 F fewer] + HF", "eV": {"r²SCAN+rVV10": 0.55, "HSE06-D3(BJ)": 0.49, "rev-vdW-DF2": 0.61, "RPBE": 0.96, "ωB97M-V": 0.54}, "agreement": "The 4 methods with dispersion agree on the sign, and span 0.12 eV, or 22% of r²SCAN+rVV10's value. RPBE, without dispersion, has the same sign as r²SCAN+rVV10."}, {"quantity": "energy for the atom to leave with its ligands", "definition": "[the surface with 1 SCH₃ on its Sc atom and 1 F fewer] → [the surface without its Sc atom and 3 F] + ScF₂(SCH₃)", "eV": {"r²SCAN+rVV10": 5.41, "HSE06-D3(BJ)": 5.89, "rev-vdW-DF2": 5.09, "RPBE": 4.53, "ωB97M-V": 5.51}, "agreement": "The 4 methods with dispersion agree on the sign, and span 0.80 eV, or 15% of r²SCAN+rVV10's value. RPBE, without dispersion, has the same sign as r²SCAN+rVV10."}, {"quantity": "energy for the atom to leave as its plain halide", "definition": "[the starting surface] → [the surface without its Sc atom and 3 F] + ScF₃", "eV": {"r²SCAN+rVV10": 5.04, "HSE06-D3(BJ)": 5.53, "rev-vdW-DF2": 4.78, "RPBE": 4.57, "ωB97M-V": 5.09}, "agreement": "The 4 methods with dispersion agree on the sign, and span 0.75 eV, or 15% of r²SCAN+rVV10's value. RPBE, without dispersion, has the same sign as r²SCAN+rVV10."}, {"quantity": "energy of the whole removal from this site", "definition": "[the starting surface] + CH₃SH → [the surface without its Sc atom and 3 F] + ScF₂(SCH₃) + HF", "eV": {"r²SCAN+rVV10": 5.96, "HSE06-D3(BJ)": 6.38, "rev-vdW-DF2": 5.7, "RPBE": 5.49, "ωB97M-V": 6.05}, "agreement": "The 4 methods with dispersion agree on the sign, and span 0.68 eV, or 11% of r²SCAN+rVV10's value. RPBE, without dispersion, has the same sign as r²SCAN+rVV10."}, {"quantity": "energy of the vacancy's healing", "definition": "[the surface without its Sc atom and 3 F] → [the surface without its Sc atom and 3 F, with its other metal atoms free to change sites]", "eV": {"r²SCAN+rVV10": -0.47, "HSE06-D3(BJ)": -0.46, "rev-vdW-DF2": -0.44, "ωB97M-V": -0.5}}, {"quantity": "energy of the whole removal from the bulk crystal", "definition": "[one Sc atom's share of the bulk crystal] + CH₃SH → ScF₂(SCH₃) + HF", "eV": {"r²SCAN+rVV10": 4.68, "HSE06-D3(BJ)": 4.55, "rev-vdW-DF2": 4.19, "RPBE": 3.4, "ωB97M-V": 4.75}, "agreement": "The 4 methods with dispersion agree on the sign, and span 0.56 eV, or 12% of r²SCAN+rVV10's value. RPBE, without dispersion, has the same sign as r²SCAN+rVV10."}], "notes": ["The energies of leaving and removal are to the vacancy at the atom's own site. Adding the energy of healing gives them once its neighbours have moved. The healed form includes a wider rearrangement of the slab."], "states": {"about": "All of these are r²SCAN+rVV10's, unless a key names another method. An atom's number is its place in the cell, and a bonded neighbour is any atom within about 1.3 times the sum of the covalent radii. A slab's gap and edges are those of the whole thin slab at its k-points, surface states and underside included, so they aren't the material's own. Where a molecule has no bound empty level, its LUMO is a state of its box. The dipole is the whole cell's, and is positive where its positive end is on top. Numbers differ from state to state. Positions are those of the reacting atom, its ligands and their bonded neighbours, or of the atoms around a vacancy, with the vacuum along +z.", "each": [{"state": "the starting surface", "formula": "Sc₃₀F₉₀", "bonded_neighbours_Å": {"Sc23": "F70 1.92, F97 1.98, F98 1.99, F99 1.99, F92 1.99"}, "bonds_that_tie_it_to_the_surface_Å": {"Sc23": [1.92, 1.98, 1.99, 1.99, 1.99]}, "bader_charges_e": {"Sc23": 2.27}, "gap_eV": {"r²SCAN+rVV10": 5.96, "HSE06-D3(BJ)": 7.66}, "band_edges_from_the_vacuum_eV": {"r²SCAN+rVV10": {"highest_filled": -10.08, "lowest_empty": -4.12}, "HSE06-D3(BJ)": {"highest_filled": -11.18, "lowest_empty": -3.52}}, "dipole_e_Å": 0.01, "positions_Å": "Sc23 8.91 1.27 15.91; F70 8.82 1.41 13.99; F92 10.78 0.63 16.08; F97 9.55 3.12 16.28; F98 7.06 1.87 16.30; F99 8.31 -0.61 16.11"}, {"state": "the surface with 1 SCH₃ on its Sc atom and 1 F fewer", "formula": "Sc₃₀CH₃SF₈₉", "other_starts_relaxed_by_dft_lie_higher_by_eV": [0.14, 0.17], "bonded_neighbours_Å": {"Sc23": "F98 2.00, F70 2.00, F92 2.01, F97 2.06, F99 2.09, S120 2.69"}, "bonds_that_tie_it_to_the_surface_Å": {"Sc23": [2.0, 2.0, 2.01, 2.06, 2.09]}, "ligands'_bonds_to_metal_atoms_Å": ["SCH₃: S120–Sc23 2.69, S120–Sc24 2.58"], "rise_from_its_starting_place_Å": 0.02, "bader_charges_e": {"Sc23": 2.23, "S120": -0.66, "sum over the ligands": -0.57}, "gap_eV": {"r²SCAN+rVV10": 3.39, "HSE06-D3(BJ)": 4.59}, "band_edges_from_the_vacuum_eV": {"r²SCAN+rVV10": {"highest_filled": -7.03, "lowest_empty": -3.64}, "HSE06-D3(BJ)": {"highest_filled": -7.61, "lowest_empty": -3.02}}, "dipole_e_Å": 0.44, "positions_Å": "Sc23 8.81 1.06 15.93; Sc24 7.68 -2.39 16.08; F70 8.95 1.52 13.99; F92 10.72 0.45 16.05; F97 9.48 2.97 16.32; F98 6.97 1.83 16.10; F99 8.10 -0.70 15.05; S120 8.16 -0.63 17.92; C121 9.64 -1.11 18.87; H122 9.99 -0.25 19.43; H123 9.37 -1.91 19.55; H124 10.44 -1.43 18.21"}, {"state": "CH₃SH", "formula": "CH₄S", "bonded_neighbours_Å": {"H1": "S2 1.34"}, "bader_charges_e": {"H1": -0.06, "S2": 0.02}}, {"state": "HF", "formula": "HF", "bonded_neighbours_Å": {"H1": "F2 0.92"}, "bader_charges_e": {"H1": 0.72, "F2": -0.72}}, {"state": "the surface without its Sc atom and 3 F", "formula": "Sc₂₉F₈₇", "other_starts_relaxed_by_dft_lie_higher_by_eV": [0.4, 0.5, 0.62, 0.79], "bonded_neighbours_Å": {"Sc13": "F39 1.91, F69 2.00, F68 2.00, F70 2.00, F61 2.01", "Sc25": "F100 1.99, F109 2.03, F77 2.04, F90 2.04, F99 2.08, F101 2.21", "Sc23": "F97 2.00, F108 2.01, F95 2.02, F71 2.03, F92 2.11, F96 2.16", "Sc24": "F74 1.98, F98 2.00, F94 2.00, F108 2.13, F97 2.13, F99 2.14", "Sc28": "F86 2.00, F105 2.01, F106 2.03, F89 2.04, F109 2.11, F100 2.14", "F95": "Sc23 2.02, Sc22 2.11", "F90": "Sc25 2.04, Sc29 2.09"}, "gap_eV": {"r²SCAN+rVV10": 5.6, "HSE06-D3(BJ)": 7.32}, "dipole_e_Å": 0.18, "positions_Å": "Sc13 8.92 1.25 11.89; Sc23 7.74 -3.77 15.88; Sc24 6.18 -6.68 15.83; Sc25 3.96 2.60 15.89; Sc28 1.01 4.07 15.81; F90 2.55 1.25 15.30; F95 9.05 -5.18 15.27"}, {"state": "ScF₂(SCH₃)", "formula": "ScCH₃SF₂", "bonded_neighbours_Å": {"Sc1": "F3 1.84, F2 1.84, S4 2.38"}, "bader_charges_e": {"Sc1": 2.04, "F2": -0.72, "F3": -0.72, "S4": -0.63}, "homo_lumo_gap_eV": {"r²SCAN+rVV10": 3.31, "HSE06-D3(BJ)": 4.03}, "positions_Å": "Sc1 9.75 8.90 7.64; F2 10.50 9.07 9.32; F3 10.62 9.45 6.13; S4 7.58 7.93 7.46; C5 7.25 7.60 9.23; H6 6.35 8.14 9.52; H7 7.08 6.53 9.36; H8 8.07 7.91 9.88"}, {"state": "ScF₃", "formula": "ScF₃", "bonded_neighbours_Å": {"Sc1": "F3 1.84, F4 1.84, F2 1.84"}, "bader_charges_e": {"Sc1": 2.16, "F4": -0.72}}, {"state": "the surface without its Sc atom and 3 F, with its other metal atoms free to change sites", "formula": "Sc₂₉F₈₇", "other_starts_relaxed_by_dft_lie_higher_by_eV": [0.77, 0.79, 0.99, 1.0, 1.0, 1.1, 1.26], "bonded_neighbours_Å": {"Sc29": "F69 1.92, F96 1.96, F97 2.02, F91 2.02, F95 2.12", "F95": "Sc22 2.11, Sc29 2.12", "F69": "Sc29 1.92, Sc13 2.10", "F97": "Sc29 2.02, Sc23 2.17", "F96": "Sc29 1.96, Sc25 2.12", "F91": "Sc29 2.02, Sc26 2.12", "Sc26": "F81 1.95, F103 2.03, F104 2.04, F98 2.08, F109 2.09, F91 2.12", "Sc21": "F63 1.96, F105 2.04, F93 2.07, F107 2.10, F108 2.10, F92 2.10"}, "gap_eV": {"r²SCAN+rVV10": 5.53, "HSE06-D3(BJ)": 7.13}, "dipole_e_Å": 1.14}]}, "notes_on_the_results": {"doubts": ["In the surface without its Sc atom and 3 F, 3 atoms that lay over 6 Å from the site have moved by over 0.9 Å, so its energy includes a wider rearrangement, and may depend on the cell.", "Against the bulk crystal the vacancy costs 1.28 eV in r²SCAN+rVV10 but 1.83 in HSE06-D3(BJ), so its form may be peculiar to the former."]}, "run_times": ["r²SCAN+rVV10 relaxation in our DFT code, with the learned potential PET-MAD choosing the steps, 18 runs (116 to 124 atoms): 44 to 309 s each on 16 vCPUs (AMD EPYC, AMD EPYC 9755, Intel Xeon).", "r²SCAN+rVV10 single point in our DFT code, with a search for lower electronic states, 18 runs (116 to 124 atoms): 87 to 481 s each on 16 vCPUs (AMD EPYC, AMD EPYC 9755, Intel Xeon, Intel Xeon Platinum 8259CL, Intel Xeon Platinum 8488C).", "search for low forms with the learned potential PET-MAD and D3(BJ), 3 runs (116 to 124 atoms): 1,150 to 2,608 s each on 16 vCPUs (AMD EPYC, Intel Xeon).", "search for low forms with the learned potential PET-MAD and D3(BJ), 3 runs (116 to 120 atoms): 1,536 to 3,007 s each on 32 vCPUs (AMD EPYC).", "rev-vdW-DF2 single point in our DFT code, with a search for lower electronic states, 4 runs (116 to 124 atoms): 55 to 147 s each on 16 vCPUs (AMD EPYC, AMD EPYC 9755).", "RPBE single point in our DFT code, with a search for lower electronic states, 4 runs (116 to 124 atoms): 38 to 119 s each on 16 vCPUs (AMD EPYC, AMD EPYC 9755).", "HSE06-D3(BJ) single point in our DFT code, with a search for lower electronic states, 4 runs (116 to 124 atoms): 18 to 24 s each on one H100.", "ωB97M-V single point in our DFT code, with a search for lower electronic states (120 atoms): 54 s on one H200.", "ωB97M-V single point in our DFT code, with a search for lower electronic states, 3 runs (116 to 124 atoms): 52 to 58 s each on one H100.", "search for a molecule's low forms with the learned potential OrbMol-v2, 4 runs (2 to 8 atoms): 11 to 28 s each on 8 vCPUs (AMD EPYC).", "r²SCAN+rVV10 relaxation of a molecule in our DFT code, with the learned potential OrbMol-v2 choosing the steps, 4 runs (2 to 8 atoms): 12 to 50 s each on 16 vCPUs (AMD EPYC, Intel Xeon).", "r²SCAN+rVV10 single point of a molecule in our DFT code, with a search for lower electronic states, 4 runs (2 to 8 atoms): 32 to 88 s each on 8 vCPUs (AMD EPYC, AMD EPYC 9755).", "rev-vdW-DF2 single point of a molecule in our DFT code, with a search for lower electronic states, 4 runs (2 to 8 atoms): 18 to 45 s each on 8 vCPUs (AMD EPYC).", "RPBE single point of a molecule in our DFT code, with a search for lower electronic states, 4 runs (2 to 8 atoms): 9 to 20 s each on 8 vCPUs (AMD EPYC, AMD EPYC 9755).", "HSE06-D3(BJ) single point of a molecule in our DFT code, with a search for lower electronic states, 3 runs (2 to 6 atoms): 19 to 25 s each on 8 vCPUs (AMD EPYC).", "ωB97M-V single point of a molecule in our DFT code, with a search for lower electronic states, 3 runs (2 to 6 atoms): 60 to 85 s each on 8 vCPUs (AMD EPYC).", "HSE06-D3(BJ) single point of a molecule in our DFT code, with a search for lower electronic states (8 atoms): 9 s on one H100.", "ωB97M-V single point of a molecule in our DFT code, with a search for lower electronic states (8 atoms): 17 s on one H100.", "r²SCAN+rVV10 single point of the bulk crystal in our DFT code, with a search for lower electronic states (4 atoms): 5 s on 16 vCPUs (AMD EPYC).", "rev-vdW-DF2 single point of the bulk crystal in our DFT code, with a search for lower electronic states (4 atoms): 4 s on 16 vCPUs (AMD EPYC).", "RPBE single point of the bulk crystal in our DFT code, with a search for lower electronic states (4 atoms): 5 s on 16 vCPUs (AMD EPYC).", "HSE06-D3(BJ) single point of the bulk crystal in our DFT code, with a search for lower electronic states (4 atoms): 13 s on one H200.", "ωB97M-V single point of the bulk crystal in our DFT code, with a search for lower electronic states (4 atoms): 16 s on one H200."]}